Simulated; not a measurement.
{"formula": "Y4ZrZn5", "space_group": "P4/mmm", "property": "magnetic moments under pressure", "method": {"name": "r²SCAN, from cells of slightly less and more volume with the shape and atoms relaxed, at 0 K", "program": "dft", "known_error": "In our tests of r²SCAN on three strongly magnetic metals, the net moment's fall with pressure was within 12% of the measured one in two of them, but three times too small in YFe₂, and in 29 crystals whose d ln m/d ln V was 1 or more, another meta-GGA found no magnetic order in half, and typically differed by a factor of two in the rest."}, "caution": "The crystal's structure or ground state is in some doubt; see the notes after the results.", "structure": {"cell": {"a": 3.524, "c": 17.492}, "sites": [["Y", "2g", 0, 0, 0.1904], ["Y", "2g", 0, 0, 0.3966], ["Zr", "1a", 0, 0, 0], ["Zn", "1d", 0.5, 0.5, 0.5], ["Zn", "2h", 0.5, 0.5, 0.0854], ["Zn", "2h", 0.5, 0.5, 0.2935]], "relaxed_in": "r²SCAN", "starting_structure": "a calculated one from the Alexandria database"}, "values": {"log_moment_slope_with_log_volume": 1.71, "hydrostatic_bulk_modulus_GPa": 71.8}, "ground_state": {"method": "r²SCAN", "program": "dft", "energy_above_hull_meV_per_atom": 17, "magnetic_order": "antiferromagnetic"}, "notes_on_the_results": {"notes": ["With 2% less and more volume (steps of 0.02 in ln V), and the shape and atoms relaxed, in the same magnetic order, the pressure changes by +1.49 and −1.38 GPa, which is a bulk modulus of 71.8 GPa. Each 1% of volume changes a by 0.34% and c by 0.31%.", "The integral of the spin density's size, which is 0.06 μB per atom, changes by −3.47% when squeezed and by +3.36% when stretched, so d ln m/d ln V is 1.71.", "The remaining notes are on the crystal's structure and ground state.", "DFT often gives a metal weak moments that the real one lacks, so this one's may not be real."]}, "run_times": {"this_property": ["r²SCAN relaxation in a fixed cell, 5 runs (20 atoms, 196 k-points, spin-polarised): from 25 s (1 step) to 44 s (3 steps) on 16 vCPUs, summing to 3.0 min."]}}